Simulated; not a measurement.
{"formula": "CuCoZrS4", "space_group": "Imma", "property": "band gap under pressure", "method": {"name": "r²SCAN, from cells of slightly less and more volume with the shape and atoms relaxed, at 0 K", "program": "dft", "known_error": "In our tests of r²SCAN on nine mostly stiff crystals without moments, the gap's dE/d ln V was on average 1.0 eV from the measured one and its dE/dP 7 meV per GPa, though a soft crystal's error per GPa can be many times that."}, "notes": ["The remaining notes are on the crystal's structure and ground state.", "r²SCAN puts Cu's and Ag's filled d levels too high, so such a compound's gap is typically 0.6 to 1.1 eV too narrow, and can close."], "structure": {"cell": {"a": 7.125, "b": 7.084, "c": 9.916}, "sites": [["Cu", "4e", 0, 0.25, 0.6193], ["Co", "4a", 0, 0, 0], ["Zr", "4c", 0.25, 0.25, 0.25], ["S", "8h", 0, -0.0029, 0.2359], ["S", "8i", 0.2181, 0.25, 0.9937]], "relaxed_in": "r²SCAN", "starting_structure": "a guess, made by putting other elements into a structure that a learned potential had relaxed, and scaling its cell"}, "values": {"gap_slope_with_pressure_meV_per_GPa": -10.4, "gap_slope_with_log_volume_eV": 1.02, "least_direct_gap_slope_with_log_volume_eV": 2.16, "hydrostatic_bulk_modulus_GPa": 97.9}, "ground_state": {"method": "r²SCAN", "program": "dft", "energy_above_hull_meV_per_atom": 71, "band_gap_eV": 0.31, "magnetic_order": "none"}, "notes_on_the_results": {"notes": ["With 1% less and more volume (steps of 0.01 in ln V), and the shape and atoms relaxed, the pressure changes by +1.00 and −0.96 GPa, which is a bulk modulus of 97.9 GPa. Each 1% of volume changes a by 0.32%, b by 0.30% and c by 0.38%.", "The r²SCAN gap changes by −11 meV when squeezed and by +10 meV when stretched, so dE/d ln V is 1.02 eV and dE/dP is −10.4 meV per GPa.", "The least direct gap changes by −22 meV when squeezed and by +21 meV when stretched, so its dE/d ln V is 2.16 eV and its dE/dP is −22.0 meV per GPa."]}, "run_times": {"this_property": ["r²SCAN relaxation in a fixed cell, 6 runs (14 atoms, 144 k-points): from 9 s (1 step) to 15 s (4 steps) on 16 vCPUs (AMD EPYC), summing to 75 s.", "r²SCAN single point with band energies, 3 runs (14 atoms, 108 k-points, bands at 19 k-points): 16 to 18 s each on 4 vCPUs (AMD EPYC), summing to 51 s.", "Together these used 23 vCPU-minutes."]}}